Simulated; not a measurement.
{"formula": "Zn2NpI8", "space_group": "C2/m", "property": "electric field gradients and quadrupole couplings", "method": {"name": "r²SCAN+rVV10", "program": "dft", "known_error": "In our tests on 74 crystals, none a known magnet or with a U, 83 quadrupole couplings lay typically 10% from the measured ones, but small ones can be far off, and in four salts with nearly degenerate d orbitals Fe's Mössbauer splittings were mostly 1.6 to 3 times too large."}, "notes": ["The gradients are for atoms at rest. Vzz is the tensor's principal value of largest size. A coupling is the size of eQVzz/h, for the isotope's tabulated quadrupole moment Q (Stone, IAEA, INDC(NDS)-0833, 2021). A site's number counts its element's sites in the structure's order.", "Spin–orbit coupling is left out, which can move the gradients at and beside Np and I. In our tests it moved some heavy elements' by next to nothing, and Bi's in Bi₂Se₃ by over half.", "The gradients are those of the magnetic state, whose order, uneven filling of the orbitals or slight distortion can give a site a gradient or an asymmetry that the structure's symmetry forbids. Where it makes a site's atoms differ, the largest is given. An NQR line leaves out the hyperfine field of that order, which would split it.", "The remaining notes are on the crystal's structure and ground state.", "A partly filled 5f shell has several states in r²SCAN, and a calculation can end in one that is up to 0.1 eV per atom above the lowest, with another gap and another ranking of the magnetic orders.", "The ground state's moments on neptunium are the spins alone, without the orbital moments that spin–orbit coupling brings. The real moments on neptunium, and their order, may be quite different, or they may vanish.", "r²SCAN puts the filled 5f levels of neptunium too high and the empty ones too low, so the real gap may be much wider than r²SCAN's, as it was by 1.5 to 2 eV in our tests of three dioxides.", "r²SCAN+rVV10 can choose the wrong magnetic order, or give one to a crystal that really has none."], "caution": "Some of these results are doubtful; see the notes after them.", "values": {"sites": {"Zn": {"Vzz_1e21_V_per_m2": -4.46, "asymmetry": 0.05, "isotope": "67Zn", "quadrupole_coupling_size_MHz": 13.1, "highest_NQR_line_MHz": 3.94}, "Np": {"Vzz_1e21_V_per_m2": null}, "I1": {"Vzz_1e21_V_per_m2": 31.5, "asymmetry": 0.7, "Vzz_axis": "at 15° to its shortest bond (to Zn)", "isotope": "127I", "quadrupole_coupling_size_MHz": 524, "highest_NQR_line_MHz": 146}, "I2": {"Vzz_1e21_V_per_m2": 49.8, "asymmetry": 0.06, "Vzz_axis": "towards a neighbouring Zn", "isotope": "127I", "quadrupole_coupling_size_MHz": 829, "highest_NQR_line_MHz": 248}, "I3": {"Vzz_1e21_V_per_m2": -27.1, "asymmetry": 0.79, "Vzz_axis": "at 89° to its shortest bond (to Zn)", "isotope": "127I", "quadrupole_coupling_size_MHz": 451, "highest_NQR_line_MHz": 123}}}, "structure": {"cell": {"a": 14.69, "b": 8.608, "c": 6.902, "beta": 91.46}, "sites": [["Zn", "4i", 0.179, 0, 0.6235], ["Np", "2a", 0, 0, 0], ["I", "4i", 0.1749, 0, 0.2385], ["I", "4i", 0.3422, 0, 0.7341], ["I", "8j", 0.0824, 0.2422, 0.7451]], "relaxed_in": "r²SCAN+rVV10", "starting_structure": "a calculated one from the Alexandria database"}, "ground_state": {"method": "r²SCAN+rVV10", "program": "dft", "energy_above_hull_meV_per_atom": 54, "magnetic_order": "antiferromagnetic", "kind_of_order_is_decided_in_this_method": false}, "notes_on_the_results": {"notes": ["In 10²¹ V/m², Vzz comes out as −1.26 (asymmetry 0.94) at Np. That isn't given as a value, since the f shell may be partly filled, and this calculation can't be relied on for which of its orbitals are filled.", "By Löwdin's projections, I1's p orbital along the axis of Vzz holds 1.66 electrons, and the two across it 1.81 each on average; I2's p orbital along the axis of Vzz holds 1.67 electrons, and the two across it 1.95 each on average; I3's p orbital along the axis of Vzz holds 1.85 electrons, and the two across it 1.69 each on average. These counts move charge from anions to cations, so they compare only between sites with like neighbours, and to about 0.03 electron. In our tests such counts followed large changes of a gradient, but not always those of about 10%.", "Where the asymmetry is near 1, Vzz's sign and axis say little.", "The remaining notes are on the crystal's structure and ground state.", "The crystal's relaxation moved far from the starting structure.", "The ground state's band edges weren't searched for again with spin–orbit coupling, so its gap with that may be too wide.", "Its orders lie further apart than couplings of spins could put them, mostly by their fillings of the 5f orbitals, so the order is in doubt."]}, "run_times": {"this_property": ["r²SCAN+rVV10 single point with electric field gradients (22 atoms, 60 k-points, spin-polarised): 8.3 min on 32 vCPUs (Intel Xeon).", "r²SCAN+rVV10 single point (22 atoms, 60 k-points, spin-polarised): 66 min on 16 vCPUs (Intel Xeon).", "Together these used 22 vCPU-hours."]}}